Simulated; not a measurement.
{"formula": "SbPS", "space_group": "P1", "property": "dielectric response", "method": {"name": "r²SCAN perturbation theory for the field, and r²SCAN+rVV10 finite displacements for the vibrations, at 0 K", "program": "dft", "known_error": "In our tests against measurements, in r²SCAN, electronic permittivities of main-group and closed-shell compounds were typically 4% too high (65 crystals), and static ones under 20 were 4% off (85, mostly measured at room temperature)."}, "notes": ["In our tests on crystals that have gaps under 1.5 eV and no Pb or Bi, the electronic permittivity was up to 40% off.", "The indices and the reflectance, at normal incidence, hold well below the gap and above the vibrations, and the polarisability is by Clausius and Mossotti's relation. A single permittivity is a mean over directions, and the single index and the reflectance follow from the mean electronic permittivity. The principal indices are listed lowest first, and the birefringence is their spread.", "Tensors have x along a and y in the plane of a and b, and a Born tensor is that of the atom at its site's listed position, with a row for each direction of the field. An element's sites are numbered in the structure's order.", "The listed frequencies are harmonic, at Γ and transverse, with each degenerate set given once. Stability away from Γ wasn't calculated.", "The static permittivity is for a cell that keeps its shape, so it leaves out any part from a piezoelectric strain.", "The values leave out spin–orbit coupling.", "The remaining notes are on the crystal's structure and ground state.", "Without spin–orbit coupling, a narrow gap in r²SCAN+rVV10 of a compound of Sb, Te, Hg or Tl can be too wide as well as too narrow.", "With spin–orbit coupling a gap in r²SCAN+rVV10 is usually too narrow, so it needn't be nearer the real one than the gap without."], "caution": "Some of these results are doubtful; see the notes after them.", "values": {"static_permittivity": 11.7, "electronic_permittivity": 9.54, "ionic_permittivity": 2.19, "refractive_index": 3.09, "principal_refractive_indices": [2.901, 3.101, 3.256], "birefringence": 0.355, "reflectance_below_the_gap": 0.261, "electronic_polarisability_Å3_per_formula_unit": 14.0, "static_permittivity_tensor": [[12.2, -0.7, 0.3], [-0.7, 10.5, -1.3], [0.3, -1.3, 12.6]], "electronic_permittivity_tensor": [[9.61, -0.63, 0.07], [-0.63, 9.21, -0.84], [0.07, -0.84, 9.81]], "born_charges_e": [{"site": "Sb1", "mean": 1.5, "tensor": [[1.71, -0.78, -1.08], [-0.36, 1.47, -0.25], [-0.65, -0.08, 1.32]]}, {"site": "Sb2", "mean": 1.89, "tensor": [[2.07, -0.15, 0.36], [-0.33, 1.18, -0.21], [0.8, -0.75, 2.42]]}, {"site": "P1", "mean": -1.23, "tensor": [[-1.09, 0.53, -0.31], [0.63, -1.46, 0.5], [-0.23, 0.01, -1.14]]}, {"site": "P2", "mean": 1.19, "tensor": [[0.49, 1.21, 0.31], [0.25, 1.01, -0.85], [-0.67, -0.64, 2.05]]}, {"site": "S1", "mean": -1.83, "tensor": [[-1.57, 0.33, 0.43], [-0.1, -0.97, 0.83], [0.6, 1.21, -2.96]]}, {"site": "S2", "mean": -1.51, "tensor": [[-1.6, -1.16, 0.28], [-0.09, -1.23, -0.02], [0.15, 0.24, -1.69]]}], "infrared_active_frequencies_cm-1": [73, 80, 114, 121, 141, 157, 164, 211, 272, 281, 317, 329, 396, 443, 454], "permittivity_that_each_adds": [0.14, 0.06, 0.37, 0.04, 0.22, 0.05, 0.27, 0.05, 0.09, 0.36, 0.05, 0.1, 0.12, 0.2, 0.06], "other_optical_frequencies_cm-1": [], "highest_polar_longitudinal_frequency_cm-1": 460}, "structure": {"cell": {"a": 4.489, "b": 5.97, "c": 6.782, "alpha": 107.88, "beta": 91.25, "gamma": 112.28}, "sites": [["Sb", "1a", 0, 0, 0], ["Sb", "1a", 0.4163, 0.5598, 0.733], ["P", "1a", 0.0451, 0.5843, 0.0148], ["P", "1a", 0.4381, 0.703, 0.2799], ["S", "1a", 0.1951, 0.7753, 0.542], ["S", "1a", 0.7427, 0.0888, 0.3142]], "relaxed_in": "r²SCAN+rVV10", "starting_structure": "a calculated one from the Alexandria database"}, "ground_state": {"method": "r²SCAN+rVV10", "program": "dft", "energy_above_hull_meV_per_atom": 116, "magnetic_order": "none"}, "notes_on_the_results": {"notes": ["Light that passes straight through the layers has indices of 3.081 and 3.215, which differ by 0.134. The least direct gap is only 1.38 eV in r²SCAN+rVV10, whose gaps are usually too narrow, so the electronic permittivity and the figures that grow with it may be too large. In our tests r²SCAN's ε∞ was 7% above measurement in GaAs, but 29% in Cu₂O, whose band edge has d states.", "For a field straight across the layers the static permittivity is 9.87. Of the 2.19 that the ions add to the mean permittivity, 0.37 comes from the vibration at 114 cm⁻¹ (kinetic energy 70% S and 22% Sb), 0.36 from that at 281 cm⁻¹ (47% S, 36% P and 18% Sb) and 0.27 from that at 164 cm⁻¹ (36% S, 34% P and 30% Sb). The lowest vibration that adds 0.1 or more is at 73 cm⁻¹ (48% Sb, 33% S and 19% P), and adds 0.14. The polar vibrations' mean frequency, weighted by what each adds and taken over inverse squares, is 148 cm⁻¹.", "The lowest optical vibration's kinetic energy is 48% Sb, 33% S and 19% P, and the highest one's 51% P and 49% S."]}, "run_times": {"this_property": ["r²SCAN+rVV10 finite-difference Γ-point phonons with their ground state (6 atoms, 160 k-points): 2.4 min on 16 vCPUs (Intel Xeon).", "r²SCAN DFPT permittivity and Born charges with their ground state (6 atoms, 160 k-points, further k-points of its own for the field's response): 53 s on 16 vCPUs (Intel Xeon).", "Together these used 53 vCPU-minutes."]}}